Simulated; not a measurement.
{"material": "amorphous SiO₂/largely crystalline HfO₂ with an oxide layer of 75% Ba and 25% Yb", "family": "dipole layers between amorphous silica and largely crystalline hafnia", "design": {"dopant": "Yb", "codopant": "Ba", "share": 75}, "added_cations_1e14_per_cm2": {"Ba": 5.44, "Yb": 1.81}, "method": "Learned potentials made this structure. NEP89 quenched the two films, and PET-MAD relaxed them, and then, with every mass set to 25 u, melted the middle of the stack at 5000 K, held it at 3200 K for 4.5 ps, cooled it to 1400 K in 9 ps and then to 100 K, and relaxed it. r²SCAN in VASP at 420 eV (PAW, Γ point, dipole correction) then relaxed it for up to 12 steps, towards 0.12 eV/Å. Atoms tagged 0 stayed where the potentials put them, and those tagged 2 moved as one body. A threshold shift is the vacuum step of a blank, which is the same stack with a layer of HfO₂, less this stack's. The learned potential is poor for open 4f shells, so it melted Lu in place of Yb, and only the DFT relaxation tells the two apart. There Yb is trivalent, with its 4f electrons held in the core, so their levels are left out of the gap. Our DFT code has no PAW file of Eu, Gd or Yb with 4f in the core, so VASP calculated these cells. The undoped ones are our DFT code's.", "check_against_measurements": "This method missed its check: for six elements, differences between mean shifts were 0.32 V off, where 0.25 was allowed and predicting no change gives 0.44. That supports a large change's direction, and not its size. The other quantities are unchecked. No measured shift was compared for Ba. No measured shift was compared for Yb.", "limits": "There is no silicon channel, gate metal or fixed charge, and the layer was put at the interface by hand. The potentials have no explicit long-range electrostatics. PET-MAD's energies favour large dipoles more than r²SCAN's do, so it probably exaggerates differences between layers. The slab's free faces can set its gap. The melt's height is fixed by an assumed volume for each oxide, which the added thickness mostly repeats.", "note": "This is one small glass. Its step scatters from glass to glass by 0.6 to 1.2 V, depending on the layer, so only the mean of many is a prediction. A state's shares are of its weight inside VASP's PAW spheres, and another division would give other shares.", "zero_of_the_shifts": "The blank only adds HfO₂ to HfO₂, which should shift nothing, yet its vacuum step lies 0.26 ± 0.05 V from that of the stack with no layer, for an unknown cause. So the zero of these shifts is unsure by about that much, and those from the blank were mostly more negative than the measured ones.", "threshold_shift_of_all_cells_V": {"mean": -1.179, "standard_error": 0.086, "cells": 127, "mean_from_the_stack_with_no_layer": -0.911}, "r2SCAN": {"vacuum_step_hafnia_less_silica_eV": -0.586, "slab_gap_eV": 4.136, "highest_filled_state_shares": {"Si": 0.0, "O": 0.92, "Hf": 0.07, "Ba": 0.0, "Yb": 0.01}, "lowest_empty_state_shares": {"Si": 0.0, "O": 0.16, "Hf": 0.83, "Ba": 0.0, "Yb": 0.0}, "threshold_shift_V": -0.922, "largest_force_left_eV_per_angstrom": 0.115, "dopants": {"Ba": {"effective_coordination_number": 5.96, "oxygen_bond_angstrom": 2.741, "share_of_its_oxygens_on_Si": 0.57, "share_of_its_oxygens_on_Hf": 0.54}, "Yb": {"effective_coordination_number": 5.24, "oxygen_bond_angstrom": 2.197, "share_of_its_oxygens_on_Si": 0.78, "share_of_its_oxygens_on_Hf": 0.22}}, "Si_O_Si_bridges": 41, "oxygens_on_one_Si": 14, "O_O_bonds": 0}, "structure_from_the_learned_potentials": {"cell_angstrom": [10.5, 10.5, 30.0], "elements": "Si O O O O O O Si O Si O O Si O Si Si O O O O O O O Si O Si Si Si O Si O O Si O Si O O O Si Si O O O O O O Si Si O O O O O O Si Si O O O O O Si Si O O O O Si O Si O Si O Hf Hf O Hf Hf Hf O O Hf Hf O O Hf Hf O Hf O O O O O O O Hf O Hf Hf O O O Hf O O O O O O Hf O O Hf O O O Hf O O O Hf O O O Hf O Hf O O O O O O O Hf Hf O Hf Hf O O O O Ba Ba O O Yb O O O Ba O Yb Ba O Ba Ba O O", "tags": "00010101010100010110011010101001110000010110100111100011001011001011111012222121222122121121212221111221221122111111122222211221112121211221211111111111111111111", "positions_angstrom": [[4.192, 7.309, 6.463], [10.113, 2.678, 7.139], [5.676, 0.878, 5.341], [7.496, 3.893, 16.657], [7.445, 2.252, 6.846], [4.45, 7.764, 13.293], [2.158, 2.069, 6.617], [6.04, 7.928, 13.178], [2.629, 6.923, 6.235], [0.381, 2.636, 14.566], [1.363, 6.406, 8.563], [10.036, 5.138, 13.006], [7.486, 5.762, 8.797], [6.693, 7.176, 8.684], [5.198, 10.013, 6.16], [8.099, 0.312, 9.932], [8.448, 8.192, 6.596], [7.468, 5.176, 10.343], [0.45, 8.867, 9.946], [10.499, 6.681, 6.196], [5.989, 3.708, 5.473], [2.764, 2.718, 11.064], [2.67, 7.718, 10.564], [3.377, 1.341, 7.413], [0.868, 9.893, 12.41], [1.363, 6.176, 6.936], [7.817, 8.747, 15.569], [5.959, 2.256, 6.223], [6.497, 9.283, 12.404], [1.162, 3.162, 7.299], [6.44, 9.789, 7.181], [6.704, 6.643, 12.423], [1.255, 7.363, 9.922], [9.142, 0.099, 11.156], [8.837, 1.728, 7.443], [5.156, 6.067, 6.103], [8.263, 9.516, 8.999], [6.666, 4.734, 7.843], [5.213, 7.354, 9.301], [0.806, 5.932, 12.442], [4.788, 8.552, 5.557], [4.191, 10.363, 11.916], [5.047, 6.079, 10.346], [4.737, 2.256, 7.323], [6.59, 0.527, 10.502], [1.644, 3.34, 8.854], [6.424, 5.077, 6.249], [5.557, 9.918, 11.212], [6.378, 2.284, 14.057], [0.755, 1.185, 15.13], [1.319, 7.202, 13.293], [8.926, 6.031, 8.114], [8.643, 1.626, 9.051], [3.774, 10.405, 6.829], [5.351, 3.463, 13.686], [6.191, 5.53, 11.373], [4.245, 7.67, 8.06], [7.83, 5.786, 5.748], [5.291, 8.723, 10.156], [1.404, 4.589, 6.612], [2.185, 4.931, 12.495], [0.239, 10.164, 10.957], [8.938, 6.659, 6.603], [8.978, 0.225, 6.831], [9.225, 2.674, 14.418], [2.813, 1.052, 8.91], [0.437, 6.341, 10.904], [1.979, 2.057, 9.838], [1.057, 2.668, 13.035], [2.456, 3.33, 12.52], [9.179, 8.155, 14.962], [8.029, 9.513, 7.389], [7.371, 8.214, 17.046], [9.624, 1.564, 24.233], [4.376, 9.397, 23.132], [0.877, 7.958, 24.656], [6.125, 1.562, 24.233], [3.373, 3.315, 19.762], [9.624, 6.813, 24.232], [4.803, 7.038, 19.823], [2.626, 8.28, 22.839], [7.874, 9.4, 23.135], [2.625, 6.81, 24.229], [4.49, 4.406, 20.989], [0.872, 5.517, 24.598], [0.875, 4.146, 23.13], [9.37, 6.002, 20.515], [7.87, 5.52, 24.605], [2.576, 0.266, 20.43], [1.249, 9.185, 20.96], [7.876, 2.712, 24.659], [7.694, 7.09, 20.598], [6.125, 3.032, 22.843], [4.541, 3.075, 18.109], [7.876, 7.961, 24.659], [4.374, 7.958, 24.658], [7.874, 4.15, 23.133], [7.208, 1.963, 19.551], [7.777, 1.878, 15.812], [5.698, 1.087, 18.743], [7.953, 10.378, 15.431], [2.625, 3.03, 22.838], [4.373, 2.709, 24.657], [2.077, 8.87, 17.144], [7.87, 0.27, 24.607], [9.613, 0.31, 22.648], [5.197, 4.456, 14.951], [6.21, 9.71, 18.949], [0.877, 2.708, 24.657], [2.62, 0.306, 22.647], [2.674, 7.609, 20.761], [7.965, 4.445, 20.887], [2.354, 10.417, 18.487], [5.563, 4.414, 17.01], [1.016, 6.24, 20.639], [9.803, 7.082, 18.854], [0.912, 3.832, 15.493], [0.876, 9.396, 23.131], [9.624, 8.284, 22.844], [6.12, 0.309, 22.647], [0.872, 0.267, 24.6], [4.375, 4.147, 23.13], [2.622, 5.556, 22.646], [6.584, 4.883, 18.773], [4.975, 6.257, 17.036], [6.125, 6.81, 24.232], [6.119, 5.559, 22.646], [6.159, 5.758, 20.563], [1.259, 6.865, 16.677], [2.347, 7.635, 18.824], [4.375, 0.267, 24.603], [9.859, 4.538, 18.976], [6.126, 8.283, 22.844], [1.788, 2.141, 20.215], [9.613, 5.56, 22.646], [1.048, 6.049, 18.493], [8.137, 3.502, 18.743], [9.625, 3.034, 22.844], [2.625, 1.56, 24.23], [5.496, 8.008, 18.048], [4.375, 5.516, 24.602], [4.214, 8.979, 16.989], [0.279, 9.636, 16.896], [3.913, 9.248, 21.002], [4.647, 0.053, 14.853], [8.92, 3.181, 11.888], [2.319, 9.152, 15.065], [4.264, 1.43, 20.108], [2.738, 8.703, 12.391], [6.554, 8.165, 14.683], [6.042, 1.399, 16.748], [3.784, 2.969, 13.411], [0.983, 2.068, 17.624], [8.919, 1.986, 17.48], [0.288, 9.642, 14.72], [9.465, 5.648, 15.492], [2.252, 4.453, 18.551], [8.994, 9.454, 18.853], [3.089, 6.175, 15.018], [5.864, 4.205, 12.258], [0.754, 1.13, 10.357]]}, "structure_after_r2SCAN": {"cell_angstrom": [10.5, 10.5, 30.0], "elements": "Si O O O O O O Si O Si O O Si O Si Si O O O O O O O Si O Si Si Si O Si O O Si O Si O O O Si Si O O O O O O Si Si O O O O O O Si Si O O O O O Si Si O O O O Si O Si O Si O Hf Hf O Hf Hf Hf O O Hf Hf O O Hf Hf O Hf O O O O O O O Hf O Hf Hf O O O Hf O O O O O O Hf O O Hf O O O Hf O O O Hf O O O Hf O Hf O O O O O O O Hf Hf O Hf Hf O O O O Ba Ba O O Yb O O O Ba O Yb Ba O Ba Ba O O", "tags": "00010101010100010110011010101001110000010110100111100011001011001011111012222121222122121121212221111221221122111111122222211221112121211221211111111111111111111", "positions_angstrom": [[4.192, 7.309, 6.463], [10.113, 2.678, 7.139], [5.676, 0.878, 5.341], [7.913, 3.85, 16.519], [7.445, 2.252, 6.846], [4.649, 7.724, 13.235], [2.158, 2.069, 6.617], [6.231, 7.925, 13.116], [2.629, 6.923, 6.235], [0.671, 2.631, 14.474], [1.363, 6.406, 8.563], [10.24, 5.073, 12.999], [7.486, 5.762, 8.797], [6.693, 7.176, 8.684], [5.198, 10.013, 6.16], [8.137, 0.309, 9.941], [8.448, 8.192, 6.596], [7.542, 5.161, 10.313], [0.503, 8.888, 9.899], [10.499, 6.681, 6.196], [5.989, 3.708, 5.473], [2.952, 2.723, 10.976], [2.735, 7.757, 10.57], [3.377, 1.341, 7.413], [0.958, 9.85, 12.379], [1.363, 6.176, 6.936], [8.13, 8.72, 15.443], [5.959, 2.256, 6.223], [6.623, 9.273, 12.3], [1.162, 3.162, 7.299], [6.44, 9.789, 7.181], [6.886, 6.628, 12.381], [1.323, 7.391, 9.921], [9.208, 0.085, 11.14], [8.837, 1.728, 7.443], [5.156, 6.067, 6.103], [8.263, 9.516, 8.999], [6.666, 4.734, 7.843], [5.213, 7.354, 9.301], [0.981, 5.901, 12.419], [4.788, 8.552, 5.557], [4.29, 10.367, 11.945], [5.108, 6.091, 10.37], [4.737, 2.256, 7.323], [6.628, 0.556, 10.484], [1.644, 3.34, 8.854], [6.424, 5.077, 6.249], [5.619, 9.925, 11.174], [6.687, 2.227, 13.849], [1.003, 1.183, 15.064], [1.53, 7.131, 13.305], [8.926, 6.031, 8.114], [8.643, 1.626, 9.051], [3.774, 10.405, 6.829], [5.612, 3.393, 13.597], [6.296, 5.538, 11.348], [4.245, 7.67, 8.06], [7.83, 5.786, 5.748], [5.317, 8.756, 10.104], [1.404, 4.589, 6.612], [2.376, 4.916, 12.393], [0.31, 10.161, 10.944], [8.938, 6.659, 6.603], [8.978, 0.225, 6.831], [9.522, 2.666, 14.321], [2.813, 1.052, 8.91], [0.53, 6.372, 10.923], [2.027, 2.076, 9.845], [1.313, 2.628, 12.948], [2.689, 3.325, 12.444], [9.465, 8.093, 14.821], [8.029, 9.513, 7.389], [7.722, 8.147, 16.917], [10.216, 1.616, 23.993], [4.968, 9.449, 22.892], [1.469, 8.01, 24.416], [6.717, 1.614, 23.993], [3.854, 3.328, 19.656], [10.216, 6.865, 23.992], [5.296, 7.047, 19.687], [3.218, 8.333, 22.599], [8.466, 9.452, 22.895], [3.217, 6.862, 23.989], [5.06, 4.44, 20.782], [1.463, 5.57, 24.358], [1.467, 4.199, 22.89], [9.914, 6.012, 20.299], [8.462, 5.572, 24.365], [3.094, 0.272, 20.208], [1.804, 9.216, 20.756], [8.468, 2.764, 24.419], [8.25, 7.118, 20.383], [6.717, 3.085, 22.604], [5.008, 3.065, 18.004], [8.468, 8.014, 24.419], [4.966, 8.011, 24.418], [8.465, 4.202, 22.893], [7.644, 1.998, 19.361], [8.186, 1.86, 15.726], [6.122, 1.13, 18.588], [8.388, 10.345, 15.362], [3.217, 3.082, 22.598], [4.965, 2.761, 24.417], [2.507, 8.873, 16.955], [8.462, 0.323, 24.368], [10.205, 0.363, 22.408], [5.54, 4.343, 14.9], [6.576, 9.736, 18.703], [1.469, 2.761, 24.417], [3.212, 0.358, 22.407], [3.262, 7.622, 20.561], [8.517, 4.474, 20.673], [2.91, 10.463, 18.247], [5.994, 4.415, 16.91], [1.564, 6.244, 20.437], [10.349, 7.073, 18.652], [1.262, 3.825, 15.375], [1.467, 9.449, 22.891], [10.215, 8.337, 22.604], [6.712, 0.362, 22.407], [1.463, 0.32, 24.36], [4.967, 4.2, 22.89], [3.213, 5.608, 22.406], [7.099, 4.915, 18.59], [5.378, 6.238, 16.911], [6.717, 6.862, 23.992], [6.711, 5.611, 22.406], [6.704, 5.797, 20.36], [1.746, 6.881, 16.527], [2.89, 7.659, 18.633], [4.967, 0.32, 24.363], [10.366, 4.545, 18.738], [6.718, 8.336, 22.604], [2.269, 2.133, 20.054], [10.204, 5.612, 22.406], [1.599, 6.054, 18.337], [8.62, 3.515, 18.577], [10.216, 3.087, 22.604], [3.217, 1.613, 23.99], [5.846, 8.023, 17.856], [4.966, 5.569, 24.362], [4.607, 8.938, 16.715], [0.676, 9.588, 16.829], [4.458, 9.28, 20.75], [4.98, 0.105, 14.722], [9.038, 3.17, 11.87], [2.598, 9.21, 14.861], [4.752, 1.484, 20.004], [2.865, 8.701, 12.474], [6.816, 8.239, 14.581], [6.44, 1.413, 16.591], [4.013, 2.973, 13.352], [1.429, 2.083, 17.512], [9.358, 1.966, 17.332], [0.51, 9.651, 14.691], [9.846, 5.673, 15.503], [2.767, 4.441, 18.398], [9.357, 9.4, 18.702], [3.414, 5.996, 14.887], [6.011, 4.196, 12.195], [0.809, 1.161, 10.403]]}, "run_times": ["melt and quench of 2 cells with the learned potential PET-MAD, 64 runs (161 atoms): 2,278 to 5,481 s each on 4 vCPUs (AMD EPYC, Intel Xeon).", "r²SCAN relaxation in VASP, 127 runs (161 atoms): 1,347 to 9,140 s each on 16 vCPUs (AMD EPYC, Intel Xeon).", "HSE06 single point in VASP, 4 runs (161 atoms): 1,898 to 2,344 s each on 16 vCPUs (AMD EPYC)."]}